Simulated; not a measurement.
{"formula": "Cu6GaO8Cl", "space_group": "Fm-3m", "property": "band gap", "method": {"name": "HSE06, without phonons or spin–orbit coupling", "program": "dft", "known_error": "In our tests on nine magnetic oxides of copper, HSE06's gap was always wider than the measured one, by 1.4 eV on average."}, "notes": ["Whether the gap is direct is judged in the zone of the magnetic cell, which is twice as large as the crystal's primitive cell and folds its bands.", "The remaining notes are on the crystal's structure and ground state.", "r²SCAN can choose the wrong magnetic order, or give one to a crystal that really has none."], "caution": "The crystal's structure or ground state is in some doubt; see the notes after the results.", "values": {"band_gap_eV": 0.61, "gap_type": "direct", "least_direct_gap_eV": 0.61, "sizes_of_the_largest_moments_within_atomic_spheres_μB": {"Cu": 0.71, "O": 0.11}}, "structure": {"cell": {"a": 8.971}, "sites": [["Cu", "24d", 0, 0.25, 0.25], ["Ga", "4a", 0, 0, 0], ["Cl", "4b", 0.5, 0.5, 0.5], ["O", "32f", 0.1389, 0.1389, 0.1389]], "relaxed_in": "r²SCAN", "starting_structure": "a calculated one, made by putting other elements into a structure from the Materials Project or the Crystallography Open Database and relaxing it with the learned potential PET-OMat"}, "ground_state": {"method": "r²SCAN", "program": "dft", "energy_above_hull_meV_per_atom": 0, "band_gap_eV": 0.1, "magnetic_order": "antiferromagnetic"}, "notes_on_the_results": {"notes": ["The remaining notes are on the crystal's structure and ground state.", "In its magnetic order, a distortion strains the crystal by up to 1.4% and shifts atoms by up to 0.08 Å, which is averaged out in the structure that is given."]}, "run_times": {"this_property": ["HSE06 single point with band energies, 3 runs (32 atoms, 24 k-points, spin-polarised): from 56 s (bands at 3 k-points) to 90 s (bands at 8 k-points) on 32 vCPUs (AMD EPYC), summing to 3.9 min.", "PBEsol+U single point, 2 runs (32 atoms, 9 k-points, spin-polarised): 18 to 19 s each on 4 vCPUs (Intel Xeon 6975P-C).", "PBEsol+U search for the lowest filling of the orbitals (32 atoms, 9 k-points, spin-polarised, light settings): 51 s on 4 vCPUs (Intel Xeon 6975P-C).", "Together these used 2.2 vCPU-hours."]}}